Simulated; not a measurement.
{"formula": "VO2", "space_group": "P-1", "property": "lattice thermal conductivity", "of": {"temperature_K": 300}, "method": {"name": "the phonons' Boltzmann equation with three-phonon, four-phonon and isotope scattering but none by spins, and wave-like tunnelling between branches, on forces from r²SCAN+U", "program": "The DFT code, phono3py 4.13 and FourPhonon 1.3, with our own scripts for the force constants", "known_error": "In our test of r²SCAN near 300 K on 44 crystals that are bonded in three dimensions, it lay typically 13% above single crystals' measured values and 50% above polycrystals', and one in ten was off by a factor of 2. None of those was a metal or a magnet, or held hydrogen."}, "notes": ["The conductivity is a mean over directions, for the perfect lattice as it is at 0 K, whether or not that survives to this temperature.", "The force constants were fitted to the forces in 142 randomly displaced supercells, with Born charges found by perturbation theory with PBEsol+U, on the crystal as relaxed in that, with a U of 2.4 eV on V.", "The forces are those of the ferromagnetic state that was calculated, at 0 K. Heat that the spins carry is left out, and so is their scattering of phonons. That scattering would lower the lattice's part, above all where the spins are disordered. In our test at 300 K, MnF₂, MnO and MnTe, and NiO and Fe₂O₃ with a U, came out at 0.7 to 1.4 times their measured conductivities, but Cr₂O₃ at 3.4 times.", "The strongest bonds set the cubic forces' share, which says little of a loosely held atom.", "The carriers' medians are weighted by the heat that each mode carries, and that of the free path needn't be the product of the other two. These medians follow whichever modes still carry the heat, so more scattering can raise them.", "Branches are counted from the lowest at each wavevector.", "The phonons' mesh has 567 wavevectors, and a listed mode's share of the heat is that of all its equivalent wavevectors together. The modes nearest Γ also stand for the longer waves that the mesh misses, so their shares, and those of the lowest frequencies, depend on the mesh.", "Tunnelling between branches is in the conductivity, and is left out of the shares of the heat and of the medians.", "An element's sites are numbered in the order in which the structure lists them.", "The heat capacity and the diffusivity too are the vibrations' alone.", "Wavevectors q are in the reciprocal axes of the conventional cell.", "The remaining notes are on the crystal's structure and ground state.", "r²SCAN+U can choose the wrong magnetic order, or give one to a crystal that really has none.", "A U can give moments to a compound with one d electron that really has none, as it does the metal SrVO₃, and VO₂, whose ions really pair."], "caution": "The crystal's structure or ground state is in some doubt; see the notes after the results.", "values": {"conductivity_W_per_m_K": 4.2, "conductivity_by_axis_W_per_m_K": {"a": 3.7, "b": 5.0, "c": 4.5}, "principal_conductivities_W_per_m_K": [2.8, 4.7, 5.2], "isotopically_pure_conductivity_W_per_m_K": 4.2, "conductivity_in_100_nm_grains_W_per_m_K": 3.4, "conductivity_by_axis_within_one_100_nm_grain_W_per_m_K": {"a": 3.0, "b": 4.1, "c": 3.5}, "frequency_below_which_heat_is_carried_in_100_nm_grains_cm-1": {"50%": 97, "90%": 339}, "percent_of_heat_by_the_lowest_three_branches_in_100_nm_grains": 62, "lattice_thermal_diffusivity_mm2_per_s": 1.6, "isochoric_heat_capacity_MJ_per_m3_K": 2.71, "heat_carriers": {"median_free_path_nm": 18, "median_speed_km_per_s": 3.7, "median_lifetime_ps": 4.1, "percent_of_heat_capacity_that_carries_half_the_heat": 0.77}, "frequency_below_which_heat_is_carried_cm-1": {"50%": 77, "90%": 304}, "percent_of_heat_by_frequency_cm-1": {"0 to 50": 23, "50 to 100": 40, "100 to 150": 11, "150 to 200": 7, "200 to 250": 5, "250 to 300": 4, "300 to 350": 3, "350 to 400": 2, "400 to 450": 1, "over 450": 5}, "percent_of_heat_by_branch": {"1": 22, "2": 31, "3": 17, "4": 2, "5": 2, "6": 2, "7 to 45": 23}, "modes_that_carry_the_most_heat": [{"branch": 3, "at": "q = (0, 0, 1/7)", "equivalent_wavevectors": 2, "frequency_cm-1": 55, "speed_km_per_s": 7.5, "lifetime_ps": 14, "percent_of_heat": 3.2}, {"branch": 1, "at": "q = (0, 0, 1/7)", "equivalent_wavevectors": 2, "frequency_cm-1": 31, "speed_km_per_s": 4.2, "lifetime_ps": 41, "percent_of_heat": 3.0}, {"branch": 2, "at": "q = (0, 1/9, −1/7)", "equivalent_wavevectors": 2, "frequency_cm-1": 42, "speed_km_per_s": 4.2, "lifetime_ps": 36, "percent_of_heat": 2.3}, {"branch": 2, "at": "q = (0, 1/9, 0)", "equivalent_wavevectors": 2, "frequency_cm-1": 35, "speed_km_per_s": 4.5, "lifetime_ps": 24, "percent_of_heat": 2.2}, {"branch": 3, "at": "q = (1/9, 1/9, 0)", "equivalent_wavevectors": 2, "frequency_cm-1": 66, "speed_km_per_s": 7.3, "lifetime_ps": 8.7, "percent_of_heat": 2.1}, {"branch": 2, "at": "q = (1/9, 1/9, 0)", "equivalent_wavevectors": 2, "frequency_cm-1": 40, "speed_km_per_s": 4.9, "lifetime_ps": 19, "percent_of_heat": 2.1}, {"branch": 2, "at": "q = (1/9, 0, 0)", "equivalent_wavevectors": 2, "frequency_cm-1": 35, "speed_km_per_s": 4.0, "lifetime_ps": 24, "percent_of_heat": 1.7}, {"branch": 1, "at": "q = (1/9, 1/9, 1/7)", "equivalent_wavevectors": 2, "frequency_cm-1": 37, "speed_km_per_s": 4.8, "lifetime_ps": 16, "percent_of_heat": 1.6}], "heat_capacity_weighted_anharmonic_linewidth_percent_of_frequency": 3.2, "cubic_forces_at_classical_thermal_displacements_percent_of_harmonic": 15, "four_phonon_percent_of_heat_carrying_phonons_scattering": 11, "tunnelling_percent_of_conductivity": 16}, "measured": ["Measured on VO2 (P21/c): thermal conductivity 3.5 W/(m K) (polycrystal, 99% dense, 295 K, laser flash)."], "structure": {"cell": {"a": 5.208, "b": 5.362, "c": 7.161, "alpha": 81.48, "beta": 69.97, "gamma": 63.04}, "sites": [["V", "1a", 0, 0, 0], ["V", "2i", 0.2098, 0.5049, 0.6192], ["V", "2i", 0.4094, 0.0164, 0.2268], ["O", "2i", 0.0603, 0.7401, 0.8109], ["O", "2i", 0.1911, 0.1804, 0.777], ["O", "2i", 0.2229, 0.2995, 0.3925], ["O", "2i", 0.3792, 0.7168, 0.4096], ["O", "2i", 0.3921, 0.8261, 0.0184]], "relaxed_in": "r²SCAN+U (U = 1 eV on V)", "starting_structure": "a calculated one from the Alexandria database"}, "ground_state": {"method": "r²SCAN+U", "program": "dft", "energy_above_hull_meV_per_atom": 51, "magnetic_order": "ferromagnetic"}, "notes_on_the_results": {"notes": ["The direction of the lowest principal value lies 33° from the normal to b and c.", "The conductivity would be 11% higher without four-phonon scattering, and unchanged in the relaxation-time approximation.", "Our own correction for the longest sound waves, which phono3py's mesh samples poorly, gives 12% of the conductivity.", "The grains' walls are taken to scatter every phonon. The conductivity in grains includes 0.66 W/(m K) of tunnelling, which was calculated again with the walls' scattering added to the modes' widths. The values by axis within one grain include tunnelling.", "Tunnelling isn't calculated again for the mean values without four-phonon scattering and with one isotope of each element, but is held at 0.66 W/(m K).", "By the fitted force constants, the lowest optical mode at Γ is 111 cm⁻¹, with 88% of its kinetic energy on O (36% on O1 and 20% on O2) and 12% on V; and the lowest mode of the waves that double the cell, at q = (1/2, 0, 1/2), is 79 cm⁻¹, with 62% of its kinetic energy on V (34% on V1 and 18% on V2) and 38% on O (15% on O1). A mode can be low because its atoms are heavy, so these shares needn't show which atom is held most loosely.", "A separate calculation of its harmonic spectrum, by frozen waves, found no imaginary mode at its own wavevectors.", "The remaining notes are on the crystal's structure and ground state.", "The crystal lies 51 meV per atom above another structure of this formula, one from our own calculations in space group P2_1/c.", "Another structure of this formula, a measured one (COD 3000344) in space group P2_1/c, lies 42 meV per atom below the crystal."]}, "run_times": {"this_property": ["Drawing of randomly displaced supercells: 2 s on 4 vCPUs (AMD EPYC).", "r²SCAN+U single point, 146 runs (spin-polarised): from 19 s (45 atoms, 2×2×2 k-mesh) to 3.5 min (75 atoms, 8 k-points) on 16 vCPUs, summing to 2.2 h.", "PBEsol+U single point, 4 runs (15 atoms, spin-polarised): from 8 s (32 k-points, light settings) to 16 s (60 k-points) on 4 vCPUs (AMD EPYC), summing to 47 s.", "PBEsol+U single point, 2 runs (15 atoms, spin-polarised): 17 s (256 k-points) and 20 s (245 k-points) on 16 vCPUs (AMD EPYC).", "PBEsol+U search for the lowest filling of the orbitals, 2 runs (15 atoms, 18 k-points, spin-polarised, light settings): 8 to 41 s each on 4 vCPUs (AMD EPYC).", "PBEsol+U relaxation (15 atoms, 120 k-points, spin-polarised, 8 steps): 24 s on 16 vCPUs (AMD EPYC).", "PBEsol+U single point with band energies, 3 runs (15 atoms, 245 k-points, spin-polarised): from 23 s (bands at 37 k-points) to 28 s (bands at 437 k-points) on 16 vCPUs (AMD EPYC), summing to 75 s.", "PBEsol+U DFPT permittivity and Born charges with their ground state (15 atoms, 245 k-points, further k-points of its own for the field's response, spin-polarised): 2.3 min on 16 vCPUs (AMD EPYC).", "phono3py and FourPhonon, phonon Boltzmann transport with three-phonon scattering and randomly sampled four-phonon processes, after a fit of force constants to given forces (15 atoms, 567 three-phonon q-points): 12 min on 16 vCPUs (AMD EPYC).", "Together these used 40 vCPU-hours."]}}